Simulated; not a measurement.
{"formula": "Cu2HgSiTe2Se2", "space_group": "C2", "property": "surface energy and band edges", "of": {"face": "(1 1 0)", "terminations": ["Hg, with Te at 0.73 Å beneath it as cut", "Se, with Cu at 0.61 Å beneath it as cut"]}, "method": {"name": "r²SCAN+rVV10 on a slab", "program": "dft"}, "notes": ["The cut breaks 5.3 Hg–Se (2.72 Å), 2.6 Cu–Se (2.40 Å) and 2.6 Cu–Te (2.56 Å) bonds per nm², for the two new faces together.", "The slab's two sides differ, so its energy and stress are their means, and any pair of numbers is in the order of the terminations.", "The slab is bare and stoichiometric. A learned potential (PET-OMat) chose its cut.", "The values leave out spin–orbit coupling.", "The remaining notes are on the crystal's structure and ground state.", "r²SCAN+rVV10 puts Cu's and Ag's filled d levels too high, so such a compound's gap is typically 0.6 to 1.1 eV too narrow, and can close."], "caution": "Some of these results are doubtful; see the notes after them.", "values": {"mean_surface_energy_J_per_m2": null, "ionisation_energy_eV": null, "electron_affinity_eV": null}, "structure": {"cell": {"a": 12.661, "b": 5.932, "c": 5.909, "beta": 116.7}, "sites": [["Cu", "4c", 0.2499, 0, 0.2774], ["Hg", "2a", 0, 0.507, 0], ["Si", "2b", 0, 0.0332, 0.5], ["Te", "4c", 0.1391, 0.7859, 0.8607], ["Se", "4c", 0.1297, 0.2366, 0.4011]], "relaxed_in": "r²SCAN+rVV10", "starting_structure": "a calculated one from the Open Quantum Materials Database", "slab": {"atoms": 32, "thickness_A": 21.0, "surface_cell": {"a": 5.91, "b": 6.99, "gamma": 114.0}}}, "ground_state": {"method": "r²SCAN+rVV10", "program": "dft", "energy_above_hull_meV_per_atom": 31, "magnetic_order": "none"}, "notes_on_the_results": {"notes": ["As cut, the slab seems to have an electric field inside, from a polar cut or from charge that passes between its sides, and it wasn't relaxed. Another termination of this face needn't have one. Such a field tilts a slab's levels, and makes its energy depend on its thickness. So its figures are unreliable, and none is given as a value."], "on_the_method": {"known_error": "None applies, since it gives no value."}}, "run_times": {"this_property": ["The learned potential PET-OMat, first guess at the structure, which DFT may not use (8 atoms): 18 s on 4 vCPUs (Intel Xeon).", "The learned potential PET-OMat, screening and relaxations of candidate slabs, 3 runs (at most 128 atoms): from 46 s (1 face) to 5.6 min (15 faces) on 16 vCPUs, summing to 7.3 min.", "r²SCAN+rVV10 relaxation in a fixed cell (24 atoms, 16 k-points, cell with vacuum, 6 steps): 2.0 min on 4 vCPUs (Intel Xeon 6975P-C).", "r²SCAN+rVV10 relaxation in a fixed cell, 5 runs (cell with vacuum): from 45 s (32 atoms, 16 k-points, 5 steps) to 3.7 min (64 atoms, 12 k-points, 8 steps) on 16 vCPUs (AMD EPYC), summing to 11 min.", "r²SCAN+rVV10 single point, 4 runs: from 29 s (8 atoms, 175 k-points) to 1.7 min (24 atoms, 25 k-points, cell with vacuum) on 4 vCPUs, summing to 3.5 min.", "r²SCAN+rVV10 single point, 20 runs: from 16 s (16 atoms, 105 k-points) to 4.3 min (64 atoms, 40 k-points, cell with vacuum) on 16 vCPUs (AMD EPYC), summing to 29 min.", "r²SCAN+rVV10 single point, 4 runs: from 34 s (8 atoms, 150 k-points) to 4.1 min (8 atoms, 1,040 k-points) on 4 vCPUs (Intel Xeon), summing to 12 min.", "r²SCAN+rVV10 single point, 2 runs (48 atoms, 15 k-points, cell with vacuum): 78 to 79 s each on 16 vCPUs (AMD EPYC).", "r²SCAN+rVV10 single point with band energies, 4 runs (cell with vacuum): from 68 s (32 atoms, 25 k-points, bands at 28 k-points) to 4.0 min (64 atoms, 15 k-points, bands at 17 k-points) on 16 vCPUs (AMD EPYC), summing to 12 min.", "r²SCAN+rVV10 single point with band energies, 2 runs (8 atoms, bands at 1 k-point): 15 s (75 k-points) and 24 s (5×5×5 k-mesh) on 4 vCPUs (AMD EPYC).", "HSE06 single point with band energies, 2 runs (8 atoms, 75 k-points): 26 s (bands at 1 k-point) and 36 s (bands at 5 k-points) on 16 vCPUs.", "HSE06 single point (8 atoms, 75 k-points): 1.7 min on 16 vCPUs (Intel Xeon).", "HSE06 single point, 4 runs (cell with vacuum): from 67 s (24 atoms, 9 k-points) to 5.7 min (48 atoms, 6 k-points) on 16 vCPUs (AMD EPYC), summing to 17 min.", "r²SCAN+rVV10 relaxation in a fixed cell, 2 runs (48 atoms, cell with vacuum, 7 steps): 1.8 min (8 k-points) and 2.1 min (12 k-points) on 16 vCPUs (AMD EPYC).", "Together these used 24 vCPU-hours.", "These runs were for 6 cuts of its faces together."]}}